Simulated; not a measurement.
{"formula": "TlSrO2Cl", "space_group": "P2_1/m", "property": "Bader charges", "method": {"name": "r²SCAN, with Bader's analysis of the density", "program": "our DFT code", "known_error": "In our tests on over 100 crystals, our DFT code's and VASP's mean charges of an element differed by 0.01 e in the median, and by about 0.3 e at most, in perchlorates, where our DFT code's match a calculation with all the electrons."}, "notes": ["Sites are numbered by element in the order of the structure's list, and are given only where an element's atoms differ by 0.05 e or more.", "A Bader charge is not an oxidation state: in a salt it's usually smaller, and in an alloy it also counts how the atoms share the space.", "Our own script averages the atoms' charges, and gives any maximum of the density on a bond between two like atoms of a non-metal or metalloid to those atoms.", "The values leave out spin–orbit coupling.", "The remaining notes are on the crystal's structure and ground state.", "The gap in r²SCAN is typically 20 to 30% too narrow, by our tests."], "caution": "The crystal's structure or ground state is in some doubt; see the notes after the results.", "structure": {"cell": {"a": 6.684, "b": 4.311, "c": 8.238, "beta": 95.95}, "sites": [["Tl", "2e", 0.059, 0.25, 0.1475], ["Sr", "2e", 0.2202, 0.25, 0.6154], ["Cl", "2e", 0.4568, 0.25, 0.3068], ["O", "2e", 0.0949, 0.25, 0.9029], ["O", "2e", 0.9695, 0.25, 0.3743]], "relaxed_in": "r²SCAN", "starting_structure": "a calculated one from the Alexandria database"}, "values": {"mean_charges_e": {"Tl": 1.48, "Sr": 1.65, "Cl": -0.78, "O": -1.17}, "charges_of_unlike_sites_e": {"O1": -1.13, "O2": -1.21}, "mean_basin_volumes_Å3": {"Tl": 20.8, "Sr": 18.4, "Cl": 36.0, "O": 17.1}}, "ground_state": {"method": "r²SCAN", "program": "our DFT code", "energy_above_hull_meV_per_atom": 61, "magnetic_order": "none"}, "notes_on_the_results": {"notes": ["The basins leave out 7% of the cell, where the density is under 0.001 electrons per bohr³.", "The remaining notes are on the crystal's structure and ground state.", "Another structure of this formula, one from our own calculations in space group C2/m, lies 50 meV per atom below the crystal."]}, "run_times": {"this_property": ["Our DFT code, r²SCAN single point with Bader charges (10 atoms, 168 k-points): 26 s on 4 vCPUs (Intel Xeon)."]}}